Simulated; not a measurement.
{"formula": "Li2PbSnI6", "space_group": "R3", "property": "relaxed structure and formation energy", "method": {"name": "r²SCAN+rVV10", "program": "dft"}, "notes": ["A learned potential took the relaxation's first steps, and DFT finished it. No distortion of lower symmetry was looked for, except any that an order of spins or orbitals brings, so the crystal may be unstable against one.", "The values with spin–orbit coupling rest on a further run, with no atom moved. All the others leave it out. In our tests on four compounds of Pb, formation energies lay 0.12 eV per atom below measured enthalpies on average without the coupling, and 0.03 below with it.", "The hull is built from a list of measured and predicted phases of these elements, in the same method. Most of those were relaxed by a learned potential and then loosely by DFT, which in a few left the potential's cell as it was.", "Without spin–orbit coupling, which lowers free atoms of Tl, Pb, Bi and Po, the cohesive energy is too high.", "A label such as Li1 counts that element's sites, in the structure's order.", "The formation energy is relative to bcc Li, fcc Pb, grey Sn and solid I₂.", "Our list of phases has no other structure of this formula, so none was compared.", "Without spin–orbit coupling, the gap in r²SCAN+rVV10 of a halide of Tl or Pb is typically about 10% too narrow.", "With spin–orbit coupling a gap in r²SCAN+rVV10 is usually too narrow, so it needn't be nearer the real one than the gap without."], "values": {"formation_energy_eV_per_atom": -0.896, "energy_above_hull_meV_per_atom": 26, "cohesive_energy_eV_per_atom": 2.75, "band_gap_eV": 2.44, "gap_is_direct": false, "least_direct_gap_eV": 2.53, "density_g_per_cm3": 5.05, "volume_Å3_per_atom": 36.19, "magnetic_order": "none", "formation_energy_with_spin_orbit_eV_per_atom": -0.858, "band_gap_with_spin_orbit_eV": 1.78, "least_direct_gap_with_spin_orbit_eV": 1.78, "dimensions_of_bonding": 3, "is_polar": true, "nearest_neighbours_Å": {"Li–I": 2.93, "Sn–I": 3.12, "Pb–I": 3.2}, "neighbours": {"Li1": "6 I (3 at 2.95 and 3 at 3.05 Å) [LiI₆ octahedron]", "Li2": "6 I (3 at 2.93 and 3 at 3.08 Å) [LiI₆ octahedron, angles 85 to 93°]", "Pb": "6 I (3 at 3.20 and 3 at 3.25 Å) [PbI₆ octahedron, angles 83 to 102°]", "Sn": "6 I (3 at 3.12 and 3 at 3.22 Å) [SnI₆ octahedron, angles 83 to 101°]", "I1": "2 Li at 2.93 and 3.05 Å, 1 Pb at 3.20 Å and 1 Sn at 3.22 Å", "I2": "2 Li at 2.95 and 3.08 Å, 1 Sn at 3.12 Å and 1 Pb at 3.25 Å"}, "shortest_distances_of_other_pairs_Å": {"Li–Pb": 3.89, "Li–Sn": 3.92}, "lowest_mixture_of_other_formulas": [{"formula": "PbSn2I6", "space_group": "P-31m", "share_of_atoms": 0.45, "formation_energy_eV_per_atom": -0.592, "structure_is_from": "Alexandria"}, {"formula": "LiI", "space_group": "Fm-3m", "share_of_atoms": 0.4, "formation_energy_eV_per_atom": -1.365, "structure_is_from": "the Materials Project"}, {"formula": "PbI2", "space_group": "P6_3mc", "share_of_atoms": 0.15, "formation_energy_eV_per_atom": -0.732, "structure_is_from": "the Materials Project"}], "energy_above_that_mixture_meV_per_atom": 26}, "structure": {"cell": {"a": 7.738, "c": 20.94}, "sites": [["Li", "3a", 0, 0, 0], ["Li", "3a", 0, 0, 0.4962], ["Pb", "3a", 0, 0, 0.1859], ["Sn", "3a", 0, 0, 0.6833], ["I", "9b", 0.002, 0.371, 0.7538], ["I", "9b", 0.0038, 0.6261, 0.2549]], "relaxed_in": "r²SCAN+rVV10", "before_relaxation": {"source": "a calculated one from the Alexandria database", "space_group": "R3", "cell": {"a": 7.848, "c": 21.28}, "sites": [["Li", "3a", 0, 0, 0], ["Li", "3a", 0, 0, 0.4961], ["Pb", "3a", 0, 0, 0.1849], ["Sn", "3a", 0, 0, 0.6825], ["I", "9b", 0.0047, 0.3727, 0.7543], ["I", "9b", 0.0068, 0.6277, 0.2555]]}}, "notes_on_the_results": {"notes": ["Through its 6 I, Li1 shares a face with 1 Pb, edges with 3 Sn, and corners with 6 Li (Li–I–Li 140 to 143°) and 3 Pb. Through its 6 I, Li2 shares a face with 1 Sn, edges with 3 Pb, and corners with 6 Li (Li–I–Li 140 to 143°) and 3 Sn. Through its 6 I, Pb shares a face with 1 Li, edges with 3 Li, and corners with 3 Li and 6 Sn. Through its 6 I, Sn shares a face with 1 Li, edges with 3 Li, and corners with 3 Li and 6 Pb.", "No moments survive from a start with parallel spins.", "The band gap is indirect, from Γ to the zone-boundary point k = (0, 0.5, 1). The least direct gap lies at Γ. Here k is in the reciprocal axes of the conventional cell."], "on_the_method": {"known_error": "On compounds with a large volume per atom in our tests, it missed measured formation enthalpies by 0.06 eV per atom and volumes by 1.7% on average. Its competing phases and elements may have used any of our builds. Put on one zero, their energies agreed within 0.13 meV per atom in nine of ten, but about one magnetic run in fifty ended in another state."}}, "run_times": {"relaxation_and_ground_state": ["The learned potential PET-MAD, first guess at the structure, which DFT may not use (10 atoms): 24 s on 4 vCPUs (Intel Xeon).", "r²SCAN+rVV10 single point, 2 runs (10 atoms): 11 s (16 k-points) and 30 s (3×3×3 k-mesh, spin-polarised) on 4 vCPUs (Intel Xeon).", "r²SCAN+rVV10 relaxation (10 atoms, 3×3×3 k-mesh, 9 steps): 42 s on 4 vCPUs (Intel Xeon).", "r²SCAN+rVV10 relaxation (10 atoms, 5×5×5 k-mesh, 2 steps): 10 s on 16 vCPUs (Intel Xeon).", "r²SCAN+rVV10 single point with band energies (10 atoms, 3×3×3 k-mesh, bands at 53 k-points): 6 s on 16 vCPUs (AMD EPYC).", "r²SCAN+rVV10 single point with band energies (10 atoms, 3×3×3 k-mesh, bands at 35 k-points): 35 s on 4 vCPUs (Intel Xeon).", "r²SCAN+rVV10+SOC single point with band energies, 2 runs (10 atoms, 16 k-points): 6 s (with a search for the band edges over many further k-points) and 16 s (bands at 10 k-points) on 16 vCPUs.", "Together these used 20 vCPU-minutes."]}}